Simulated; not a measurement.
{"material": "amorphous In₅₄Ge₂₅Sn₁₅Zn₆ oxide", "family": "amorphous oxide semiconductors", "design": {"base": "In", "second": "Zn", "second_percent": 6, "third": "Sn", "third_percent": 15, "fourth": "Ge", "fourth_percent": 25}, "nominal_atomic_percent": {"Ge": 9.36, "In": 20.22, "O": 62.55, "Sn": 5.62, "Zn": 2.25}, "method": "The learned potential PET-MAD-S 1.6 cooled 6 melts of about 99 atoms (starting temperature 3400 to 3800 K) at 75 to 230 K/ps, with its pressure corrected to DFT's, to 45% of their starting temperature, and then to 300 K in a few ps. r²SCAN+rVV10 then relaxed each glass's atoms and volume at 0 K. Springs kept the hot anions from pairing. So fast a quench leaves more disorder than a real glass has, and the composition may really crystallise or unmix. VASP then calculated the cells in r²SCAN+rVV10 at one k-point, without spin. A cell counts as relaxed if no force is over 0.15 eV/Å. A learned potential proposes how the ions follow a strain or a field, and directions in which it slides are pinned. That can leave one cell's modulus a fifth too high. The moduli are Voigt's averages, an upper bound. Neighbours are counted within 1.32 times the cation's usual distance to its three nearest anions, and their means are over the cations. The mean bond length averages each kind of bond's median. The formation energy is from the elements' crystals and molecules, whose runs had their own cutoff and k-meshes, with no correction. The electrons' responses are plain r²SCAN's. ε∞ is from our DFT code, by perturbation theory on a 3×3×3 mesh, with the cells as VASP had relaxed them. The ions' part of κ is VASP's, with Born charges from a finite field at one k-point. The spectrum is VASP's, of independent electrons on a 3×3×3 mesh, with the empty bands raised by HSE06's shift. Tauc's line is fitted where α is 30,000 to 200,000 per cm, and no gap is given where it ends well below the cells' lowest transitions. The index is at 633 nm, from our DFT code's ε∞, with that spectrum's dispersion.", "check_against_measurements": {"summary": "Against measurements on dense films and bulk glasses of oxides and oxynitrides, this method's mean error, and its root-mean-square error in a change, were: density 1% low and 5% (45 cases); Young's modulus 18% low and 21% (29 cases); index 1% high and 3% (34 cases); dielectric constant κ 3% low and 37% (76 cases); Tauc gap 13% low and 23% (31 cases, and 1 with no value). Over amorphous materials of all sorts, they were 1% high and 2% for 50 bond lengths, and 1% high and 13% for 53 coordination numbers. No formation energy or thermal conductivity was compared. Those cases had ε∞ from VASP's finite field at one k-point, so the index and κ with our DFT code's ε∞ haven't been compared with measurements.", "properties": {"density": {"bar": "met", "least_change_taken_as_resolved": "12%"}, "Young's modulus": {"bar": "missed, with an error in a change of 21% (23% among films), against a bar of 11% and 64% for predicting no change", "least_change_taken_as_resolved": "26%"}, "refractive index": {"bar": "missed, with an error in a change of 4.1% among films, against a bar of 3.5% and 19% for predicting no change", "least_change_taken_as_resolved": "7%"}, "dielectric constant κ": {"bar": "missed, with an error in a change of 37% (45% among films), against a bar of 15% and 90% for predicting no change", "least_change_taken_as_resolved": "57%"}, "mean bond length": {"bar": "missed, with an error in a change of 2.7% among films, against a bar of 2% and 22% for predicting no change", "least_change_taken_as_resolved": "4%"}, "mean coordination number": {"bar": "missed, with an error in a change of 13% (15% among films), against a bar of 10% and 69% for predicting no change", "least_change_taken_as_resolved": "17%"}}}, "density_g_per_cm3": {"mean": 6.143, "standard_error": 0.053, "cells": 6}, "youngs_modulus_gpa": {"mean": 99.381, "standard_error": 2.763, "cells": 5}, "refractive_index": {"mean": 2.059, "standard_error": 0.016, "cells": 4}, "static_dielectric_constant": {"mean": 14.257, "standard_error": 0.618, "cells": 4}, "mean_coordination": {"mean": 5.324, "standard_error": 0.051, "cells": 6}, "mean_bond_length_angstrom": {"mean": 2.053, "standard_error": 0.004, "cells": 6}, "formation_energy_ev_per_atom": {"mean": -1.767, "standard_error": 0.005, "cells": 6}, "reuss_lower_bound_on_youngs_modulus_gpa": 86.405, "neighbours": {"Ge": {"O": {"number": 4.464, "median_distance_angstrom": 1.785}}, "In": {"O": {"number": 5.708, "median_distance_angstrom": 2.155}}, "O": {"Ge": {"number": 0.674, "median_distance_angstrom": 1.785}, "In": {"number": 1.846, "median_distance_angstrom": 2.155}, "Sn": {"number": 0.515, "median_distance_angstrom": 2.056}, "Zn": {"number": 0.151, "median_distance_angstrom": 1.987}}, "Sn": {"O": {"number": 5.788, "median_distance_angstrom": 2.056}}, "Zn": {"O": {"number": 4.308, "median_distance_angstrom": 1.987}}}, "notes_on_the_results": {"remarks": ["1 of the 6 melts showed Bragg peaks at first, and ended amorphous only when cooled again, faster.", "Cell 2 gave no elastic constants. They came out unstable, which this method's noise can cause.", "HSE06's highest filled and lowest empty levels at Γ, which may be a defect's, lie 2.48, 2.77, 2.53, 2.18 eV apart in the cells. It puts the six levels on each side of the gap 1.15 eV further apart, on average, than r²SCAN does.", "No Tauc gap is given, since the fitted line ends below the cells' lowest transitions.", "The cells' own indices are 2.065, 2.015, 2.062, 2.094, and those cells' mean density is 6.143 g/cm³."]}, "run_times": ["r²SCAN response to a field in our DFT code, 4 runs (98 to 99 atoms): 27 to 31 s each on one H100."]}